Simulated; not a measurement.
{"formula": "La2O3", "space_group": "Ia-3", "property": "relaxed structure and ground state", "method": {"name": "optB86b-vdW", "program": "VASP 6.6.1", "in_general": "The crystal is relaxed with density functional theory in VASP, a plane-wave PAW code, using optB86b-vdW, a nonlocal van der Waals functional, with spin. DFT starts from a learned potential's guess (PET-MAD or PET-OMat) where that lies near the starting structure, and from the starting structure too where the guess goes far. A few collinear magnetic orders are tried wherever a moment survives, and the relaxation keeps the starting symmetry unless such an order lowers it. All this is at 0 K, for perfectly ordered crystals, without zero-point energy, spin–orbit coupling or a Hubbard U. VASP gives the energies, forces and stresses, and our own optimiser moves the atoms and the cell, with the stress corrected for the finite cutoff."}, "values": {"volume_Å3_per_atom": 18.23, "density_g_per_cm3": 5.94, "formation_energy_eV_per_atom": -3.588, "band_gap_eV": 3.43, "least_direct_gap_eV": 3.6, "magnetic_order": "none"}, "structure": {"cell": {"a": 11.34}, "sites": [["La", "8a", 0, 0, 0], ["La", "24d", 0.2788, 0, 0.25], ["O", "48e", 0.1019, 0.1393, 0.6285]], "relaxed_in": "optB86b-vdW", "starting_structure": "a calculated one from the Materials Project", "before_relaxation": {"space_group": "Ia-3", "cell": {"a": 11.36}, "sites": [["La", "8a", 0, 0, 0], ["La", "24d", 0.2785, 0, 0.25], ["O", "48e", 0.1021, 0.1395, 0.6283]]}}, "measured": ["Measured at an unlisted temperature: a = 11.420 Å (Bommer, Zeitschrift für anorganische und allgemeine Chemie 241, 273, 1939; COD 1537842). Cells that old were often given in kX units, and so may be 0.2% too short. The relaxed volume is 2.1% smaller. Only the cell is compared, since that entry's coordinates are uncertain."], "notes_on_the_results": {"notes": ["Relaxed La₂O₃: space group Ia-3, 40 atoms in the primitive cell, 18.23 Å³ per atom, 5.94 g/cm³", "Neighbours: La1 has 6 O at 2.44 Å [LaO₆ octahedron, angles 78 to 102°]. La2 has 6 O (4 at 2.41 and 2 at 2.50 Å). O has 4 La (2 at 2.41, 1 at 2.44 and 1 at 2.50 Å). The shortest La–La distance is 3.79 Å.", "Formation energy: −3.588 eV per atom, from double hcp La (space group P6_3/mmc) and O₂ molecules.", "Magnetism: no moments survive from a start with parallel spins.", "Band gap (optB86b-vdW): 3.43 eV, indirect, from H to Γ. The least direct gap is 3.60 eV, at Γ."]}, "run_times": {"this_calculation": ["The learned potential PET-MAD, first guess at the structure, which DFT may not use (40 atoms): 15 s on 4 vCPUs (AMD EPYC).", "VASP, optB86b-vdW single point, 2 runs (40 atoms): 5.3 min (3×3×3 k-mesh) and 8.1 min (2×2×2 k-mesh, spin-polarised, light settings) on 32 vCPUs (AMD EPYC).", "The learned potential PET-OMat, finite-difference Hessian to precondition DFT's relaxation (40 atoms): 14 s on 4 vCPUs (AMD EPYC).", "VASP, optB86b-vdW relaxation (40 atoms, 2×2×2 k-mesh, 3 steps): 25 min on 32 vCPUs (Intel Xeon).", "VASP, optB86b-vdW single point with band energies (40 atoms, 3×3×3 k-mesh, bands at 59 k-points): 47 min on 32 vCPUs (AMD EPYC).", "Together these used 45 vCPU-hours."]}}